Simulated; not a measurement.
{"material": "amorphous Ge₂₈Te₅₆Se₁₆", "family": "selector and phase-change alloys", "design": {"base": "Te", "second": "Se", "second_percent": 16, "third": "Ge", "third_percent": 28, "fourth": null, "fourth_percent": 0}, "nominal_atomic_percent": {"Ge": 28.0, "Se": 16.0, "Te": 56.0}, "method": "One cell of this glass, which learned potentials quenched from the melt and DFT then relaxed. One cell's values scatter about the glass's. The melts were cooled under a load, which was chosen to bring six trial glasses near their measured densities. So fast a quench leaves more disorder than a real glass has, and the composition may really crystallise or unmix. VASP then calculated the cells in r²SCAN+rVV10 at one k-point, without spin. A cell counts as relaxed if no force is over 0.15 eV/Å. A learned potential proposes how the ions follow a strain or a field, and directions in which it slides are pinned. That can leave one cell's modulus a fifth too high. The moduli are Voigt's averages, an upper bound. Neighbours are counted within 0.4 Å of the sum of their covalent radii but not across four-membered rings, and their means are over the atoms. The mean bond length averages each kind of bond's median. The formation energy is from the elements' crystals and molecules, whose runs had their own cutoff and k-meshes, with no correction. The electrons' responses are plain r²SCAN's. The spectrum is of independent electrons on a finer mesh, with the empty bands raised by HSE06's shift. Tauc's line is fitted where α is 100,000 to 400,000 per cm. The index is at 1550 nm, from that spectrum alone. The index leaves out the defects' absorption, below the Tauc gap or under 0.25 eV in r²SCAN. A nearly gapless cell's index can be a fifth from the others'.", "check_against_measurements": {"summary": "Against measurements on chalcogenide films and glasses, this method's mean error, and its root-mean-square error in a change, were: density 3% low and 4% (32 cases, and 1 with no value); Young's modulus 14% low and 20% (32 cases); index 7% high and 11% (18 cases); dielectric constant κ 4% high and 24% (8 cases, and 2 with no value); Tauc gap 22% low and 29% (27 cases). Over amorphous materials of all sorts, they were 1% high and 2% for 50 bond lengths, and 1% high and 13% for 53 coordination numbers. Between like materials the Tauc gap did no better than predicting no change. There were too few cases to judge dielectric constant κ. No formation energy or thermal conductivity was compared.", "properties": {"density": {"bar": "met", "least_change_taken_as_resolved": "10%"}, "Young's modulus": {"bar": "missed, with an error in a change of 20%, against a bar of 13% and 44% for predicting no change", "least_change_taken_as_resolved": "22%"}, "refractive index": {"bar": "missed, with an error in a change of 11%, against a bar of 3.5% and 22% for predicting no change", "least_change_taken_as_resolved": "13%"}, "mean bond length": {"bar": "missed, with an error in a change of 2.7% among films, against a bar of 2% and 22% for predicting no change", "least_change_taken_as_resolved": "4%"}, "mean coordination number": {"bar": "missed, with an error in a change of 13% (15% among films), against a bar of 10% and 69% for predicting no change", "least_change_taken_as_resolved": "17%"}}, "failed": {"Tauc gap, between like materials": "an error in a change of 29%, against a bar of 9% and 24% for predicting no change"}}, "atoms_in_the_cell": {"Ge": 28, "Se": 16, "Te": 56}, "density_g_per_cm3": 5.142, "youngs_modulus_gpa": 21.304, "mean_coordination": 2.66, "mean_bond_length_angstrom": 2.635, "formation_energy_ev_per_atom": 0.013, "refractive_index": 3.925, "tauc_gap_ev": 0.729, "bulk_modulus_gpa": 15.298, "shear_modulus_gpa": 8.401, "hse06_gap_between_levels_at_gamma_ev": 0.767, "failures": ["It gave no response to a field. Its ε∞ was very uneven or far too large, as a level in the gap can make it, and is left out."], "structure_from_the_learned_potential": {"cubic_cell_side_angstrom": 14.932, "positions_angstrom": {"Ge": [[3.045, 7.087, 12.7], [0.765, 9.117, 14.554], [8.394, 4.03, 5.898], [14.516, 0.897, 10.971], [1.522, 1.832, 3.756], [3.955, 12.048, 14.619], [10.449, 3.322, 10.076], [5.885, 11.032, 10.758], [6.523, 3.539, 9.623], [8.561, 11.99, 0.84], [11.613, 0.824, 12.818], [12.371, 11.011, 7.001], [7.481, 7.117, 10.727], [10.601, 11.117, 13.219], [1.783, 6.966, 6.323], [2.183, 0.457, 13.477], [12.649, 9.585, 10.321], [11.864, 6.341, 10.028], [8.711, 7.38, 4.935], [6.958, 13.662, 3.212], [2.639, 3.171, 9.942], [3.762, 13.755, 4.784], [12.316, 9.532, 4.871], [8.399, 11.031, 4.823], [4.188, 0.541, 1.534], [14.776, 8.457, 10.94], [5.921, 4.653, 13.063], [0.574, 13.143, 6.937]], "Se": [[11.614, 9.123, 12.457], [13.484, 6.602, 11.808], [4.505, 0.555, 14.1], [8.706, 10.148, 14.25], [6.315, 0.947, 2.46], [3.089, 13.568, 2.471], [4.685, 2.351, 8.75], [9.816, 5.879, 6.423], [0.904, 6.827, 14.006], [13.595, 14.483, 12.691], [2.39, 12.087, 5.776], [13.446, 12.849, 5.754], [12.294, 4.343, 8.806], [11.353, 8.313, 8.753], [2.764, 2.459, 1.795], [6.691, 6.922, 12.971]], "Te": [[10.193, 0.466, 10.694], [0.418, 4.067, 4.548], [3.638, 8.365, 7.407], [1.944, 7.281, 9.986], [13.192, 3.243, 2.095], [2.814, 9.906, 1.05], [3.432, 1.294, 5.486], [14.48, 7.58, 7.474], [3.427, 4.319, 12.396], [2.173, 0.405, 10.82], [12.179, 5.8, 2.246], [7.205, 8.965, 6.383], [13.011, 7.034, 5.204], [0.775, 0.826, 7.31], [1.787, 7.954, 3.876], [0.742, 2.532, 14.273], [9.773, 14.685, 5.795], [9.837, 11.944, 6.999], [2.663, 5.683, 2.583], [4.471, 6.952, 0.779], [9.852, 12.457, 11.075], [7.601, 5.965, 3.082], [12.126, 12.183, 0.175], [4.206, 11.301, 8.74], [9.485, 3.428, 0.038], [6.224, 13.458, 5.677], [13.928, 10.872, 3.237], [7.316, 2.767, 11.989], [13.337, 9.442, 0.884], [0.708, 11.771, 9.161], [10.085, 9.136, 3.447], [9.664, 5.656, 11.32], [1.363, 13.106, 14.357], [14.634, 3.372, 11.789], [8.12, 14.199, 14.211], [0.531, 10.516, 12.398], [5.898, 5.982, 9.027], [12.245, 1.452, 4.11], [5.802, 4.388, 0.701], [6.896, 13.488, 10.636], [4.749, 14.038, 8.859], [2.367, 4.445, 6.581], [9.589, 13.384, 3.18], [4.696, 10.118, 12.848], [8.495, 2.576, 8.139], [10.641, 14.886, 0.149], [6.036, 4.816, 5.066], [11.834, 3.397, 13.251], [14.655, 0.131, 3.104], [13.283, 0.621, 8.705], [8.049, 9.606, 10.189], [4.778, 8.791, 4.845], [9.36, 2.354, 4.126], [10.07, 6.056, 0.349], [12.878, 12.118, 9.774], [6.235, 11.489, 1.967]]}}, "structure_relaxed_by_dft": {"cubic_cell_side_angstrom": 14.996, "positions_angstrom": {"Ge": [[2.966, 7.126, 12.601], [0.754, 9.135, 14.585], [8.475, 3.991, 5.92], [14.583, 0.902, 11.058], [1.598, 1.849, 3.8], [3.89, 12.141, 14.745], [10.478, 3.34, 10.162], [5.828, 11.076, 10.768], [6.5, 3.553, 9.602], [8.557, 12.084, 0.867], [11.678, 0.839, 12.91], [12.609, 10.934, 7.002], [7.422, 7.159, 10.642], [10.697, 11.219, 13.325], [1.873, 6.988, 6.382], [2.167, 0.45, 13.601], [12.63, 9.669, 10.341], [11.822, 6.401, 10.091], [8.815, 7.4, 4.981], [7.042, 13.74, 3.257], [2.594, 3.087, 9.85], [3.867, 13.829, 4.832], [12.46, 9.635, 4.767], [8.462, 11.026, 4.874], [4.26, 0.547, 1.565], [14.727, 8.513, 10.995], [5.847, 4.769, 13.024], [0.6, 13.179, 6.936]], "Se": [[11.612, 9.202, 12.499], [13.436, 6.647, 11.866], [4.509, 0.525, 14.182], [8.81, 10.228, 14.379], [6.377, 0.971, 2.533], [3.106, 13.676, 2.531], [4.696, 2.29, 8.739], [9.94, 5.849, 6.426], [0.885, 6.837, 14.04], [13.673, 14.56, 12.801], [2.48, 12.161, 5.838], [13.575, 12.844, 5.703], [12.301, 4.403, 8.9], [11.313, 8.342, 8.789], [2.856, 2.465, 1.836], [6.507, 7.072, 12.833]], "Te": [[10.161, 0.521, 10.806], [0.531, 4.094, 4.645], [3.723, 8.396, 7.557], [1.739, 7.235, 10.0], [13.302, 3.461, 2.296], [2.765, 9.952, 1.052], [3.464, 1.284, 5.569], [14.523, 7.422, 7.38], [3.381, 4.352, 12.297], [2.165, 0.322, 10.94], [11.522, 5.54, 2.721], [7.35, 8.912, 6.513], [13.302, 7.138, 4.884], [0.794, 0.797, 7.37], [1.945, 8.07, 3.956], [0.759, 2.572, 14.396], [9.884, 14.685, 5.796], [10.041, 11.86, 6.949], [2.73, 5.797, 2.586], [4.505, 7.097, 0.782], [9.946, 12.593, 11.191], [7.616, 6.04, 3.143], [12.226, 12.189, 0.261], [4.196, 11.348, 8.686], [9.354, 3.389, 14.933], [6.345, 13.6, 5.753], [14.083, 11.05, 3.164], [7.304, 2.887, 12.0], [13.442, 9.452, 0.925], [0.654, 11.787, 9.137], [10.134, 9.182, 3.459], [9.622, 5.683, 11.369], [1.272, 13.208, 14.528], [14.671, 3.377, 11.935], [8.262, 14.327, 14.348], [0.45, 10.571, 12.457], [5.886, 5.984, 8.893], [12.373, 1.389, 4.09], [5.815, 4.504, 0.584], [7.024, 13.422, 10.383], [4.673, 14.096, 8.868], [2.587, 4.502, 6.686], [9.685, 13.281, 3.174], [4.719, 10.237, 12.925], [8.527, 2.571, 8.187], [10.789, 14.937, 0.232], [6.103, 4.832, 5.096], [11.83, 3.423, 13.363], [14.779, 0.184, 3.056], [13.363, 0.617, 8.79], [7.978, 9.638, 10.155], [4.87, 8.777, 4.994], [9.431, 2.275, 4.181], [10.16, 5.97, 0.298], [12.9, 12.214, 9.842], [6.219, 11.633, 1.922]]}}, "run_times": ["melt and quench on a learned NEP in LAMMPS, and an anneal on PET-MAD-S 1.6, 6 runs (100 atoms): 673 to 742 s each on 4 vCPUs (Intel Xeon).", "r²SCAN+rVV10 relaxation in VASP, 6 runs (100 atoms): 939 to 1,216 s each on 16 vCPUs (AMD EPYC, Intel Xeon).", "r²SCAN response to a field in VASP, 4 runs (100 atoms): 1,127 to 3,684 s each on 16 vCPUs (AMD EPYC, Intel Xeon).", "r²SCAN+rVV10 force constants in VASP, 4 runs (100 atoms): 676 to 1,072 s each on 16 vCPUs (AMD EPYC).", "r²SCAN+rVV10 elastic constants in VASP, 6 runs (100 atoms): 719 to 1,774 s each on 16 vCPUs (AMD EPYC, Intel Xeon).", "HSE06 levels in VASP, 4 runs (100 atoms): 171 to 262 s each on 16 vCPUs (AMD EPYC, Intel Xeon).", "r²SCAN optical spectrum in VASP, 4 runs (100 atoms): 583 to 949 s each on 16 vCPUs (AMD EPYC, Intel Xeon)."]}